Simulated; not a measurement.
{"formula": "BaZrO3", "space_group": "I4/mcm", "property": "pair of antisites", "of": {"defect": "Ba and Zr on each other's sites", "charge": 0}, "method": {"name": "r²SCAN supercell, relaxed in a fixed cell", "program": "dft", "known_error": "It wasn't checked against measurement; in seven tests a larger cell changed it by up to 0.34 eV, and may change it by more where the two atoms aren't neighbours or leave their sites."}, "notes": ["Two nearby atoms of unlike elements, from among Ba and Zr, were exchanged in a supercell of 60 atoms that repeats every 10.3 Å, and all atoms were relaxed in the fixed cell.", "Only the neutral defect was calculated, though in a crystal with a gap a charged one may cost less.", "The remaining notes are on the crystal's structure and ground state.", "The gap in r²SCAN is typically 20 to 30% too narrow, by our tests."], "structure": {"cell": {"a": 5.946, "c": 8.412}, "sites": [["Ba", "4b", 0, 0.5, 0.25], ["Zr", "4c", 0, 0, 0], ["O", "4a", 0, 0, 0.25], ["O", "8h", 0.2429, 0.7429, 0]], "relaxed_in": "r²SCAN", "starting_structure": "a calculated one from the Materials Project"}, "values": {"energy_to_exchange_two_nearby_atoms_eV": 6.19}, "ground_state": {"method": "r²SCAN", "program": "dft", "energy_above_hull_meV_per_atom": 0, "magnetic_order": "none"}, "notes_on_the_results": {"notes": ["The pair is Ba–Zr (3.64 Å), whose exchange takes 6.19 eV.", "The mean distance to the atoms that were nearest to each site goes from 2.97 to 2.81 Å with Zr on Ba's site (12 O, which end at 2.03 to 3.75 Å) and from 2.10 to 2.50 Å with Ba on Zr's site (6 O). The distances that shorten by 0.4 Å or more, to under 3.6 Å, are 2 O–Zr from 2.95 to 2.06 Å, 2 O–Zr from 2.93 to 2.18 Å, 1 Ba–O from 3.02 to 2.60 Å, 2 O–Zr from 2.99 to 2.36 Å, 1 O–Zr from 4.70 to 3.59 Å, 1 O–O from 4.20 to 2.80 Å and 8 more, which may include new bonds. Besides, 3 O move by 0.9 to 1.3 Å.", "The crystal's gap in r²SCAN is 3.74 eV, and the swap leaves no level deep in it, and no free electrons or holes.", "A learned potential (PET-OMat) gave DFT its first guess. It also pushed the atoms around this pair to look for other minima, and the lowest that it reached in that way led DFT to the same energy as another starting structure."]}, "run_times": {"this_property": ["The learned potential PET-OMat, relaxations of a supercell with an antisite pair (60 atoms, 1 defect position): 55 s on 16 vCPUs (AMD EPYC).", "r²SCAN relaxation in a fixed cell, 3 runs (60 atoms, 8 k-points): from 30 s (5 steps) to 34 s (6 steps) on 16 vCPUs (AMD EPYC), summing to 97 s.", "r²SCAN single point, 6 runs (60 atoms): from 24 s (8 k-points, spin-polarised) to 48 s (3×3×3 k-mesh) on 16 vCPUs (AMD EPYC), summing to 3.4 min.", "r²SCAN single point, 2 runs (10 atoms): 7 s (48 k-points) and 14 s (162 k-points) on 4 vCPUs (AMD EPYC).", "Together these used 96 vCPU-minutes.", "Its runs, timed or not, include those on the perfect crystal."]}}